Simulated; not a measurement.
{"formula": "C8H11Cl2N3O4", "space_group": "P-1", "property": "band gap", "method": {"name": "HSE06, without phonons or spin–orbit coupling, but for the values that name the coupling", "program": "dft", "known_error": "In our tests on crystals of molecules or rare-gas atoms, HSE06's gap was 2 to 4.6 eV narrower than our G₀W₀'s and 3.8 narrower than one measured band gap, though 0.3 above one edge of absorption."}, "notes": ["Coordinates of k are in the reciprocal axes of the conventional cell."], "values": {"band_gap_eV": 4.79, "gap_type": "indirect", "valence_top_at": "zone-boundary point k = (0.5, 0, 0.5)", "conduction_bottom_at": "zone-boundary point k = (0.5, 0.5, 0.5)", "least_direct_gap_eV": 4.83, "least_direct_gap_at": "zone-boundary point k = (0.5, 0, 0.5)", "band_gap_with_spin_orbit_eV": 4.79}, "structure": {"cell": {"a": 6.636, "b": 8.526, "c": 10.945, "alpha": 67.42, "beta": 87.95, "gamma": 87.43}, "sites": [["C", "2i", 0.0148, -0.0063, 0.1818], ["C", "2i", 0.1229, 0.7444, 0.9636], ["C", "2i", 0.1225, 0.7253, 0.334], ["C", "2i", 0.1931, 0.1738, 0.9954], ["C", "2i", 0.1898, 0.0203, 0.1071], ["C", "2i", 0.2848, 0.1922, 0.4092], ["C", "2i", 0.3657, 0.3576, 0.8056], ["C", "2i", 0.4172, 0.1964, 0.2892], ["H", "2i", 0.0598, 0.6318, 0.424], ["H", "2i", 0.145, 0.6711, 0.2588], ["H", "2i", 0.2691, 0.9075, 0.7906], ["H", "2i", 0.2629, 0.7708, 0.3556], ["H", "2i", 0.2598, 0.3548, 0.7328], ["H", "2i", 0.2679, 0.5229, 0.0732], ["H", "2i", 0.3303, 0.4659, 0.8327], ["H", "2i", 0.3189, 0.9334, 0.1304], ["H", "2i", 0.2938, 0.0698, 0.4915], ["H", "2i", 0.4068, 0.6596, 0.9353], ["H", "2i", 0.5192, 0.3629, 0.7673], ["O", "2i", 0.0272, 0.1386, 0.7091], ["O", "2i", 0.3598, 0.2012, 0.9208], ["O", "2i", 0.3866, 0.3138, 0.1798], ["O", "2i", 0.4505, 0.921, 0.6836], ["N", "2i", 0.0433, 0.2886, 0.9596], ["N", "2i", 0.1405, 0.8901, 0.8543], ["N", "2i", 0.2784, 0.6351, 0.9941], ["Cl", "2i", 0.0272, 0.2447, 0.3671], ["Cl", "2i", 0.3866, 0.341, 0.4691]], "relaxed_in": "r²SCAN+rVV10", "starting_structure": "a measured one from the Crystallography Open Database"}, "ground_state": {"method": "r²SCAN+rVV10", "program": "dft", "energy_above_hull_meV_per_atom": 266, "band_gap_eV": 3.87, "magnetic_order": "none"}, "notes_on_the_results": {"notes": ["Spin–orbit coupling doesn't change the gap in r²SCAN on this structure, and so is taken not to change HSE06's.", "The remaining notes are on the crystal's structure and ground state.", "Its volume ends 7% smaller than in the measured structure from which it began. The calculation leaves out thermal and zero-point expansion."]}, "run_times": {"this_property": ["HSE06 single point with band energies (56 atoms, 12 k-points, bands at 6 k-points): 47 s on 16 vCPUs (Intel Xeon).", "r²SCAN single point, 2 runs (56 atoms): 11 s (24 k-points) and 33 s (72 k-points) on 16 vCPUs (Intel Xeon).", "r²SCAN single point with band energies, 2 runs (56 atoms, 24 k-points): 12 s (bands at 53 k-points) and 16 s (bands at 86 k-points) on 16 vCPUs (AMD EPYC).", "r²SCAN+SOC single point with band energies (56 atoms, 24 k-points, with a search for the band edges over many further k-points): 44 s on 16 vCPUs (Intel Xeon).", "Together these used 43 vCPU-minutes.", "Of these, the runs added for a study of the band edges with spin–orbit coupling (methods run: r²SCAN, r²SCAN+SOC) used 31 vCPU-minutes.", "A calculation may also rest on runs that weren't added for it."]}}